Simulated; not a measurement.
{"formula": "IrCuB", "space_group": "Fdd2", "property": "orbital make-up of the electronic states", "method": {"name": "r²SCAN, with Löwdin's projections of the states", "program": "our DFT code", "known_error": "In our tests on 61 crystals, our DFT code and VASP agreed within 0.05 eV on a centre and 1 point on a share nine times in ten, but another choice of orbitals often changes a share by 10 to 60% of itself, and typically moves a centre by 0.1 eV, or by 0.3 for an early metal's d and 0.7 for a metal's p."}, "notes": ["Our DFT code projects the states on free atoms' orbitals, made orthogonal by Löwdin's method, and our own script averages over energy, so counts and shares are approximate.", "A shell's centre is the mean energy of the middle 80% of its filled states, over all its element's atoms, and its marks are the means around their 10% and 90% points. Its count includes its share of the bonds, so a formally empty shell has one too.", "Energies are from the Fermi level, and states are counted down to −12 eV, or −17 for B 2p. A shell may have gaps between its marks, so its centre is a mean and needn't be a level. Weight in a distant band can pull a mark far out, and the centre too.", "Densities of states are of both spins, and are converged to about 5%, except beside narrow peaks and in dips. Those at the Fermi level are averaged over about 0.1 eV, so beside a steep edge they take in its tail.", "The rest of the states lies in shells that aren't named, such as most elements' outer s, or in no orbital, as between the atoms. Most metals' empty p shells aren't projected on, so their neighbours' counts and shares take in part of that weight.", "These states are calculated without spin–orbit coupling, which would split Ir 5d."], "structure": {"cell": {"a": 8.679, "b": 9.938, "c": 6.507}, "sites": [["Ir", "16b", 0.0155, 0.1369, 0], ["Cu", "16b", 0.0853, 0.1144, 0.5874], ["B", "16b", 0.0594, 0.2323, 0.2733]], "relaxed_in": "r²SCAN", "starting_structure": "a measured one from the Crystallography Open Database"}, "values": {"filled_shells": {"Ir 5d": {"electrons_per_atom": 7.9, "centre_eV": -4.12, "lower_mark_eV": -7.5, "upper_mark_eV": -1.4}, "Cu 3d": {"electrons_per_atom": 9.7, "centre_eV": -3.02, "lower_mark_eV": -4.5, "upper_mark_eV": -1.9}, "B 2p": {"electrons_per_atom": 2.6, "centre_eV": -5.27, "lower_mark_eV": -7.6, "upper_mark_eV": -1.9}}, "states_at_the_fermi_level_per_eV_per_atom": 0.16, "mean_states_per_eV_per_atom_in_ranges_from_the_fermi_level": {"−1.5 to 0 eV": 0.39, "−0.3 to 0 eV": 0.21, "0 to 0.3 eV": 0.18, "0 to 1.5 eV": 0.24}, "shares_at_the_fermi_level_percent": {"Ir 5d": 44, "B 2p": 22, "Cu 3d": 11, "the rest": 23}, "states_at_the_fermi_level_per_eV_per_atom_of_its_element": {"Ir 5d": 0.21, "Cu 3d": 0.053, "B 2p": 0.11}}, "ground_state": {"method": "r²SCAN", "program": "our DFT code", "energy_above_hull_meV_per_atom": 0, "magnetic_order": "none"}, "notes_on_the_results": {"notes": ["Within 1.5 eV of the Fermi level the density of states, per eV and atom and averaged over about 0.1 eV, is highest (0.88) at −1.45 eV. Within 1.5 eV of the Fermi level it is lowest (0.15) at −0.05 eV."]}, "run_times": {"this_property": ["Our DFT code, r²SCAN single point with density of states (12 atoms, 8×8×8 k-mesh, 14×14×14 k-mesh for the density of states): 48 s on 16 vCPUs (AMD EPYC)."]}}